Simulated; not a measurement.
{"material": "amorphous SiO₂/largely crystalline HfO₂ with an oxide layer of 50% Dy and 50% In, at 3.6×10¹⁴ cations/cm²", "family": "thinner and thicker dipole layers between amorphous silica and largely crystalline hafnia", "design": {"dopant": "Dy", "codopant": "In", "share": 50, "cations": 4}, "added_cations_1e14_per_cm2": {"Dy": 1.81, "In": 1.81}, "method": "Learned potentials made this structure. NEP89 quenched the two films, and PET-MAD relaxed them, and then, with every mass set to 25 u, melted the middle of the stack at 5000 K, held it at 3200 K for 4.5 ps, cooled it to 1400 K in 9 ps and then to 100 K, and relaxed it. r²SCAN in our DFT code at 500 eV (PAW, Γ point, dipole correction) then relaxed it for up to 12 steps, towards 0.12 eV/Å. Atoms tagged 0 stayed where the potentials put them, and those tagged 2 moved as one body. The undoped stacks' and crystalline oxides' values were calculated beforehand in our DFT code, with the same PAW files. A threshold shift is the vacuum step of a blank, which is the same stack with a layer of HfO₂, less this stack's. The learned potential is poor for open 4f shells, so it melted Y in place of Dy, and only the DFT relaxation tells the two apart. There Dy is trivalent, with its 4f electrons held in the core, so their levels are left out of the gap. The blank's layer has as many cations as this one. What HSE06 adds to the blank is taken from a blank with eight. No cell was tested for whether bonds still join the silica to the hafnia.", "check_against_measurements": "At this dose the method failed its check. With La, Al and Y, mean shifts from the blank were 0.165 V off, where predicting no shift gives 0.166, though the three came out in the measured order. From the stack with no layer, which wasn't the check's zero, they were 0.05 V off. The measured values were interpolated or scaled from other doses, and the other elements and quantities are unchecked at this one. Measured with Dy alone, in other stacks: about −0.25 V from a 1 nm cap, of which an unknown share reached the interface (Van Elshocht et al., Journal of Vacuum Science and Technology B 27, 209, 2009). No measured shift was compared for In.", "limits": "There is no silicon channel, gate metal or fixed charge, and the layer was put at the interface by hand. The potentials have no explicit long-range electrostatics. PET-MAD's energies favour large dipoles more than r²SCAN's do, so it probably exaggerates differences between layers. The slab's free faces can set its gap. The melt's height is fixed by an assumed volume for each oxide, which the added thickness mostly repeats.", "note": "This is one small glass. Its step scatters from glass to glass by 0.6 to 1.2 V, depending on the layer, so only the mean of many is a prediction. A state's shares are as our DFT code divides it among the atoms, and another division would give other shares.", "caution": "Some of these results are doubtful; see the notes after them.", "zero_of_the_shifts": "The blank only adds HfO₂ to HfO₂, which should shift nothing, yet its vacuum step lies 0.21 ± 0.05 V from that of the stack with no layer, for an unknown cause. So the zero of these shifts is unsure by about that much, and those from the blank were mostly more negative than the measured ones. This layer's mean shift is negative from the blank and positive from the stack with no layer, so the calculation doesn't show which way it moves a threshold.", "threshold_shift_of_all_cells_V": {"mean": -0.118, "standard_error": 0.064, "cells": 128, "mean_from_the_stack_with_no_layer": 0.095}, "r2SCAN": {"vacuum_step_hafnia_less_silica_eV": -1.0, "slab_gap_eV": 3.321, "highest_filled_state_shares": {"O": 0.95, "Si": 0.0, "Hf": 0.04, "In": 0.0, "Dy": 0.01}, "lowest_empty_state_shares": {"O": 0.51, "Si": 0.0, "Hf": 0.13, "In": 0.35, "Dy": 0.01}, "threshold_shift_V": -0.172, "largest_force_left_eV_per_angstrom": 0.104, "dopants": {"Dy": {"effective_coordination_number": 5.4, "oxygen_bond_angstrom": 2.298, "share_of_its_oxygens_on_Si": 0.45, "share_of_its_oxygens_on_Hf": 0.82}, "In": {"effective_coordination_number": 4.72, "oxygen_bond_angstrom": 2.139, "share_of_its_oxygens_on_Si": 0.2, "share_of_its_oxygens_on_Hf": 0.9}}, "Si_O_Si_bridges": 44, "oxygens_on_one_Si": 8, "O_O_bonds": 0}, "structure_from_the_learned_potentials": {"cell_angstrom": [10.5, 10.5, 28.0], "elements": "O Si O Si O O O Si O O Si Si O O Si Si O Si O Si O O O O O O Si O O Si Si O Si O O O O O O O O O Si O Si Si Si Si O O O O O O O O Si Si O O O O Si Si O O Si O O O O Si O O Hf O Hf O O O O O O O Hf Hf O Hf O O O O O O O O O O O Hf O Hf O O O Hf Hf O Hf O Hf O O O O Hf O O O O O Hf Hf Hf O Hf O Hf O O O O O Hf Hf O Hf Hf Hf O Hf O Hf O O O In Dy Dy O In O O O", "tags": "1001101011100111000101100011100111001000000110010111100010001011001111101211211111111112221221112222222121112221222121212221111122212112222111221111111111", "positions_angstrom": [[6.062, 1.362, 12.308], [8.084, 5.656, 6.625], [2.458, 1.23, 7.821], [0.919, 1.619, 11.822], [4.026, 6.086, 9.948], [4.621, 7.228, 5.53], [2.618, 3.202, 9.795], [8.967, 0.831, 7.21], [8.61, 5.55, 17.625], [4.624, 9.766, 12.584], [3.139, 3.49, 11.292], [7.81, 8.662, 6.827], [7.625, 8.585, 8.46], [5.479, 8.242, 10.493], [3.072, 6.403, 11.221], [6.51, 9.117, 9.572], [8.011, 5.58, 8.254], [2.859, 3.557, 5.792], [8.404, 7.239, 6.298], [5.099, 8.315, 12.084], [5.014, 1.647, 7.268], [8.444, 7.199, 10.488], [10.069, 2.51, 11.673], [6.356, 9.006, 6.195], [0.539, 3.223, 7.99], [4.599, 8.04, 7.994], [6.157, 2.629, 11.328], [9.271, 4.724, 10.495], [5.403, 6.438, 17.417], [5.016, 5.669, 5.944], [3.93, 6.607, 8.42], [6.143, 0.226, 14.747], [1.218, 7.396, 9.214], [2.586, 4.964, 11.837], [9.648, 1.973, 6.261], [4.716, 5.544, 7.522], [1.13, 0.851, 10.39], [10.43, 6.488, 8.978], [6.643, 5.344, 5.86], [5.637, 10.237, 8.783], [2.336, 6.854, 8.178], [2.965, 3.714, 7.404], [6.07, 1.26, 8.415], [7.508, 3.419, 11.779], [6.564, 7.626, 14.613], [10.417, 3.417, 6.471], [4.815, 8.59, 6.464], [8.633, 8.62, 11.281], [9.85, 0.458, 8.504], [9.973, 9.505, 10.929], [4.07, 1.368, 14.154], [2.26, 2.474, 12.155], [1.741, 7.187, 10.75], [3.967, 4.629, 5.197], [7.546, 1.38, 7.768], [0.984, 8.976, 9.069], [5.235, 0.521, 13.415], [3.644, 0.997, 6.679], [3.87, 9.921, 6.249], [9.304, 4.615, 6.24], [4.741, 3.469, 11.494], [1.226, 3.705, 5.489], [8.986, 5.986, 9.542], [9.117, 3.844, 11.868], [8.76, 9.914, 6.422], [3.258, 1.998, 5.433], [0.202, 10.238, 9.666], [6.311, 7.849, 13.023], [6.124, 2.175, 9.756], [3.846, 7.302, 12.288], [0.869, 0.604, 13.073], [2.073, 2.758, 8.356], [9.686, 4.582, 13.2], [3.23, 9.032, 20.981], [4.747, 5.461, 15.667], [0.41, 6.919, 14.115], [1.478, 7.918, 21.266], [1.279, 5.246, 18.59], [1.534, 2.574, 19.074], [10.34, 7.553, 16.913], [3.321, 5.053, 17.2], [8.453, 1.973, 19.094], [4.362, 0.146, 17.411], [0.165, 2.251, 16.89], [3.179, 1.307, 18.652], [3.044, 6.538, 18.571], [2.98, 8.027, 17.187], [10.229, 0.005, 22.369], [8.477, 4.103, 22.795], [4.976, 4.102, 22.803], [1.609, 0.018, 18.624], [8.48, 1.297, 22.744], [1.48, 9.357, 22.793], [5.04, 2.136, 19.134], [1.5, 3.122, 14.807], [1.378, 7.754, 19.125], [10.228, 9.033, 20.98], [8.477, 9.355, 22.795], [4.978, 6.546, 22.746], [3.23, 5.252, 22.371], [10.225, 1.256, 20.785], [3.23, 0.002, 22.372], [1.475, 6.547, 22.738], [5.312, 3.641, 15.598], [1.474, 1.298, 22.742], [10.314, 1.252, 18.601], [10.139, 6.481, 18.599], [8.555, 7.683, 19.236], [6.728, 0.003, 22.372], [3.231, 3.783, 20.98], [8.476, 2.667, 21.269], [6.815, 1.622, 16.801], [6.724, 3.784, 20.982], [3.23, 1.256, 20.789], [4.979, 9.354, 22.799], [1.612, 3.817, 17.094], [6.723, 6.506, 20.79], [0.452, 5.049, 15.964], [6.726, 9.034, 20.979], [3.141, 5.547, 14.522], [10.228, 6.505, 20.785], [8.477, 7.918, 21.269], [6.727, 5.252, 22.373], [1.101, 9.05, 17.305], [6.767, 9.626, 17.812], [6.7, 1.022, 18.653], [6.725, 6.025, 14.889], [1.277, 5.068, 14.099], [1.481, 4.105, 22.795], [3.229, 6.506, 20.788], [4.982, 1.297, 22.748], [5.21, 8.064, 15.404], [8.48, 6.544, 22.739], [0.667, 1.311, 15.097], [4.97, 8.698, 17.315], [10.229, 3.781, 20.98], [4.978, 7.916, 21.27], [1.48, 2.667, 21.268], [10.229, 5.253, 22.368], [7.479, 9.654, 10.76], [4.909, 1.776, 15.914], [7.908, 8.248, 15.317], [4.977, 2.666, 21.272], [6.727, 1.258, 20.788], [9.765, 10.201, 17.527], [4.762, 7.905, 19.197], [7.921, 10.307, 15.992], [9.109, 6.197, 15.428], [0.09, 9.046, 13.679], [8.814, 8.381, 12.823], [6.999, 6.49, 18.628], [3.11, 2.335, 16.916], [1.41, 9.994, 15.562], [9.432, 0.399, 14.746]]}, "structure_after_r2SCAN": {"cell_angstrom": [10.5, 10.5, 28.0], "elements": "O Si O Si O O O Si O O Si Si O O Si Si O Si O Si O O O O O O Si O O Si Si O Si O O O O O O O O O Si O Si Si Si Si O O O O O O O O Si Si O O O O Si Si O O Si O O O O Si O O Hf O Hf O O O O O O O Hf Hf O Hf O O O O O O O O O O O Hf O Hf O O O Hf Hf O Hf O Hf O O O O Hf O O O O O Hf Hf Hf O Hf O Hf O O O O O Hf Hf O Hf Hf Hf O Hf O Hf O O O In Dy Dy O In O O O", "tags": "1001101011100111000101100011100111001000000110010111100010001011001111101211211111111112221221112222222121112221222121212221111122212112222111221111111111", "positions_angstrom": [[5.979, 1.3, 12.298], [8.084, 5.656, 6.625], [2.458, 1.23, 7.821], [0.777, 1.558, 11.864], [3.98, 6.019, 9.925], [4.621, 7.228, 5.53], [2.589, 3.113, 9.813], [8.967, 0.831, 7.21], [8.313, 5.122, 17.492], [4.547, 9.672, 12.36], [3.022, 3.431, 11.325], [7.81, 8.662, 6.827], [7.625, 8.585, 8.46], [5.482, 8.117, 10.408], [3.014, 6.328, 11.188], [6.485, 9.086, 9.554], [8.011, 5.58, 8.254], [2.859, 3.557, 5.792], [8.404, 7.239, 6.298], [5.056, 8.2, 11.985], [5.014, 1.647, 7.268], [8.396, 7.149, 10.472], [9.908, 2.417, 11.688], [6.356, 9.006, 6.195], [0.539, 3.223, 7.99], [4.599, 8.04, 7.994], [6.043, 2.578, 11.332], [9.237, 4.676, 10.489], [5.281, 6.153, 17.173], [5.016, 5.669, 5.944], [3.93, 6.607, 8.42], [5.956, -0.035, 14.634], [1.214, 7.398, 9.206], [2.467, 4.916, 11.768], [9.648, 1.973, 6.261], [4.716, 5.544, 7.522], [1.057, 0.812, 10.438], [10.43, 6.488, 8.978], [6.643, 5.344, 5.86], [5.637, 10.237, 8.783], [2.336, 6.854, 8.178], [2.965, 3.714, 7.404], [6.07, 1.26, 8.415], [7.378, 3.405, 11.746], [6.267, 7.344, 14.541], [10.417, 3.417, 6.471], [4.815, 8.59, 6.464], [8.564, 8.557, 11.284], [9.85, 0.458, 8.504], [9.908, 9.424, 10.9], [3.884, 1.119, 14.027], [2.061, 2.498, 12.201], [1.724, 7.195, 10.745], [3.967, 4.629, 5.197], [7.546, 1.38, 7.768], [0.984, 8.976, 9.069], [5.116, 0.366, 13.298], [3.644, 0.997, 6.679], [3.87, 9.921, 6.249], [9.304, 4.615, 6.24], [4.617, 3.38, 11.549], [1.226, 3.705, 5.489], [8.986, 5.958, 9.542], [8.982, 3.773, 11.836], [8.76, 9.914, 6.422], [3.258, 1.998, 5.433], [0.158, 10.205, 9.678], [6.231, 7.749, 12.967], [6.052, 2.173, 9.751], [3.827, 7.178, 12.259], [0.736, 0.498, 13.072], [2.073, 2.758, 8.356], [9.488, 4.484, 13.206], [2.865, 8.526, 20.92], [4.519, 5.064, 15.593], [0.268, 6.711, 14.137], [1.113, 7.412, 21.205], [0.941, 4.819, 18.546], [1.204, 2.126, 19.029], [9.981, 7.199, 16.874], [3.069, 4.687, 17.182], [8.1, 1.544, 19.046], [4.03, -0.274, 17.345], [-0.169, 1.931, 16.866], [2.832, 0.873, 18.578], [2.662, 6.143, 18.537], [2.649, 7.624, 17.127], [9.864, -0.501, 22.308], [8.112, 3.596, 22.734], [4.611, 3.596, 22.742], [1.244, -0.405, 18.546], [8.115, 0.79, 22.683], [1.115, 8.85, 22.732], [4.683, 1.697, 19.076], [1.209, 2.857, 14.833], [1.005, 7.332, 19.057], [9.862, 8.526, 20.919], [8.112, 8.848, 22.734], [4.612, 6.039, 22.684], [2.864, 4.746, 22.31], [9.86, 0.749, 20.723], [2.865, -0.505, 22.311], [1.11, 6.04, 22.677], [5.037, 3.238, 15.612], [1.109, 0.792, 22.68], [9.969, 0.862, 18.538], [9.798, 6.052, 18.515], [8.208, 7.215, 19.175], [6.363, -0.503, 22.31], [2.866, 3.276, 20.919], [8.111, 2.16, 21.208], [6.497, 1.205, 16.764], [6.359, 3.277, 20.921], [2.865, 0.749, 20.728], [4.614, 8.847, 22.737], [1.327, 3.463, 17.024], [6.358, 6.0, 20.728], [0.216, 4.801, 15.94], [6.36, 8.528, 20.918], [2.933, 5.23, 14.456], [9.863, 5.998, 20.724], [8.112, 7.412, 21.208], [6.362, 4.745, 22.312], [0.8, 8.64, 17.221], [6.418, 9.203, 17.783], [6.352, 0.579, 18.597], [6.373, 5.722, 14.682], [1.044, 4.831, 14.097], [1.116, 3.598, 22.734], [2.864, 5.999, 20.726], [4.616, 0.79, 22.686], [4.906, 7.842, 15.276], [8.114, 6.037, 22.678], [0.416, 1.012, 15.114], [4.674, 8.263, 17.235], [9.864, 3.274, 20.919], [4.613, 7.409, 21.209], [1.115, 2.16, 21.207], [9.864, 4.746, 22.307], [7.411, 9.602, 10.786], [4.615, 1.368, 15.86], [7.606, 7.889, 15.308], [4.612, 2.159, 21.211], [6.362, 0.751, 20.726], [9.41, 9.85, 17.417], [4.393, 7.345, 19.112], [7.698, 9.949, 15.908], [8.853, 5.928, 15.328], [0.095, 8.821, 13.578], [8.751, 8.273, 12.816], [6.696, 5.976, 18.564], [2.762, 1.901, 16.831], [1.161, 9.657, 15.52], [9.241, 0.071, 14.67]]}, "notes_on_the_results": {"known_limit": "Where our DFT code holds a lanthanide's 4f shell in the core, it uses pslibrary's PAW files with an added f projector. That projector was set by agreement with VASP, so a repeat in VASP isn't wholly independent. "}, "run_times": ["melt and quench of 2 cells with the learned potential PET-MAD, 64 runs (154 atoms): 1,740 to 5,097 s each on 4 vCPUs (AMD EPYC, Intel Xeon).", "r²SCAN relaxation in our DFT code, 128 runs (154 atoms): 79 to 1,364 s each on 16 vCPUs (AMD EPYC, Intel Xeon).", "HSE06 single point in our DFT code, 4 runs (154 atoms): 399 to 471 s each on 16 vCPUs (AMD EPYC)."]}